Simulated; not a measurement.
{"formula": "Ba3Al(BO3)3", "space_group": "R-3", "property": "point defect", "of": {"defect": "N on O's site", "site": ["O", "18f", 0.0268, 0.8914, 0.1315]}, "method": {"name": "DD-RSH-CAM supercell at one k-point, with the atoms held where r²SCAN left them after a search in PBEsol, and corrected for its size", "program": "VASP 6.6.1, with our DFT code for the band gap and the permittivities, and pydefect 0.10.1 for the correction", "known_error": "Four deep acceptors' levels were 0.4 to 1.2 eV deeper than measured."}, "notes": ["Only the nearest neighbours are listed, so longer bonds may be left out.", "The remaining notes are on the crystal's structure and ground state.", "The gap in r²SCAN is typically 20 to 30% too narrow, by our tests."], "caution": "Some of these results are doubtful; see the notes after them.", "structure": {"cell": {"a": 12.593, "c": 9.005}, "sites": [["Ba", "18f", 0.0377, 0.4717, 0.3012], ["Al", "3a", 0, 0, 0], ["Al", "3b", 0, 0, 0.5], ["B", "18f", 0.051, 0.173, 0.2333], ["O", "18f", 0.0153, 0.2562, 0.1935], ["O", "18f", 0.0268, 0.8914, 0.1315], ["O", "18f", 0.044, 0.1422, 0.3821]], "relaxed_in": "r²SCAN", "starting_structure": "a guess, made by putting other elements into another crystal's structure, and relaxing or resizing it with learned potentials"}, "values": {"host_band_gap_eV": 8.27, "stable_charges": [1, 0, -1], "transition_levels": [{"charges": "+1/0", "above_valence_band_eV": 1.83, "below_conduction_band_eV": 6.44}, {"charges": "0/-1", "above_valence_band_eV": 4.27, "below_conduction_band_eV": 4.0}]}, "ground_state": {"method": "r²SCAN", "program": "our DFT code", "energy_above_hull_meV_per_atom": 2, "magnetic_order": "none"}, "notes_on_the_results": {"notes": ["Charges from +1 to −1 were calculated, in a supercell of 128 atoms whose images lie 12.6 Å apart. There, at one mean-value k-point, away from Γ, VASP relaxed eleven defect structures with PBEsol, and then, with r²SCAN, the best at each charge that the defect held. A relaxation stops, often at its first step in the second functional, once it is predicted to gain under 4 meV more in the first or 8 meV in the second, and that gain is counted. One that runs out of steps may have up to 50 meV left. The size correction (after Kumagai and Oba) uses a static permittivity of 10.1 to 10.5 by axis. Of three sites it is on the one that is lowest at a charge of −1, by 0.45 and 0.57 eV in PBEsol. Its other charges were started only there, and on another site its levels may differ.", "VASP then ran DD-RSH-CAM on three of the defect's structures and on the perfect cell, with the atoms held. Those are the states that were stable in r²SCAN or might become so, and the hybrid hasn't tested any other charge. The valence-band top is the perfect cell's highest level, moved by r²SCAN's step from its k-point to the true top, and the gap of 8.3 eV is DD-RSH-CAM's by our DFT code. DD-RSH-CAM's share of exact exchange falls from 100% at short range to 31% at long range, which is the inverse of the crystal's electronic permittivity, and is half way between at 0.3 Å.", "As the Fermi level rises through the gap, the defect's charge goes from +1 to 0, then −1. (+1/0) lies 1.83 eV above the valence-band top and 6.44 eV below the conduction-band bottom. (0/−1) lies 4.27 eV above the valence-band top and 4.00 eV below the conduction-band bottom.", "Counting from the valence-band top, the study from r²SCAN's energies, in HSE06's gap of 6.3 eV, has (+1/0) at 0.56 eV; (0/−1) at 2.71 eV. That puts (+1/0) 5.79 eV and (0/−1) 3.63 eV below HSE06's conduction-band bottom.", "At a charge of −1, it has 2 B at 1.44 to 1.66 Å and 1 Al at 1.99 Å, where O had 1 B at 1.39 Å and 1 Al at 1.96 Å, and lies 0.4 Å off the site. At a charge of 0, with one unpaired electron and 78% of the atoms' spin on one N, it has 1 B at 1.45 Å and 1 Al at 2.01 Å, where O had 1 B at 1.39 Å and 1 Al at 1.96 Å. At a charge of +1, it has 1 B at 1.40 Å and 1 Al at 2.05 Å, where O had 1 B at 1.39 Å and 1 Al at 1.96 Å.", "At a charge of +1, DD-RSH-CAM leaves a force of 1.0 eV/Å, net of any in the perfect cell, on an atom, so that state might gain up to some tenths of an eV by relaxing.", "In the study in r²SCAN, the last hole at a charge of +1 is bound hardly more deeply, if at all, than one that traps itself in the perfect crystal, which gains 0.76 eV with its self-interaction avoided. So it may belong or pass to the host, and that charge may not be stable. In our tests on nine oxides of Zn, Cd or main-group metals, DD-RSH-CAM's gap was always wider than the measured one, by 0.7 eV on average. So this gap may be too wide, and levels may lie nearer one edge or both than is given."]}, "run_times": {"this_property": ["Our DFT code, r²SCAN DFPT permittivity and Born charges with their ground state (32 atoms, 3×3×3 k-mesh, further k-points of its own for the field's response): 15 s on 16 vCPUs (AMD EPYC).", "Our DFT code, RPA@r²SCAN dielectric matrix at one q-point with its ground state (32 atoms, 1 k-point, 1,720 empty bands, 150 eV screening cutoff): 66 s on 16 vCPUs (Intel Xeon).", "Our DFT code, DD-RSH-CAM single point (32 atoms, 3×3×3 k-mesh): 1.8 min on 16 vCPUs (Intel Xeon).", "Our DFT code, DD-RSH-CAM's screened stand-in single point with band energies (32 atoms, 3×3×3 k-mesh, bands at 1 k-point): 2.0 min on 16 vCPUs (Intel Xeon).", "Our DFT code, r²SCAN single point (32 atoms, 3×3×3 k-mesh): 16 s on 4 vCPUs (AMD EPYC).", "Our DFT code, HSE06 single point with band energies (32 atoms, 3×3×3 k-mesh, bands at 1 k-point): 84 s on 16 vCPUs (AMD EPYC).", "Our DFT code, r²SCAN single point with band energies (32 atoms, 54 k-points, bands at 4 k-points): 10 s on 16 vCPUs (AMD EPYC).", "Our DFT code, r²SCAN DFPT Γ-point phonons, permittivity and Born charges with their ground state (32 atoms, 3×3×3 k-mesh, further k-points of its own for the field's response): 43 s on 16 vCPUs (AMD EPYC).", "pydefect, finite-size charge corrections, 12 runs: 2 to 3 s each on 4 vCPUs (AMD EPYC), summing to 27 s.", "Its runs, timed or not, include those on the perfect crystal, and the semilocal search for the defect's structures."]}}